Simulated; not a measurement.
{"formula": "Sr2NiPt3Sb4", "space_group": "P-4m2", "property": "electric field gradients and quadrupole couplings", "method": {"name": "r²SCAN", "program": "dft", "known_error": "In our tests on 74 crystals, 83 quadrupole couplings of various elements lay typically 10% from the measured ones, and within 25% four times in five, though small ones can be far off."}, "notes": ["Spin–orbit coupling is left out, which can move the gradients at and beside Pt and Sb. In our tests it moved some heavy elements' by next to nothing, and Bi's in Bi₂Se₃ by over half."], "caution": "Some of these results are doubtful; see the notes after them.", "structure": {"cell": {"a": 4.637, "c": 10.643}, "sites": [["Sr", "2g", 0, 0.5, 0.2386], ["Ni", "1a", 0, 0, 0], ["Pt", "1b", 0.5, 0.5, 0], ["Pt", "2g", 0, 0.5, 0.6286], ["Sb", "1c", 0.5, 0.5, 0.5], ["Sb", "1d", 0, 0, 0.5], ["Sb", "2g", 0, 0.5, 0.8782]], "relaxed_in": "r²SCAN", "starting_structure": "a calculated one from the Alexandria database"}, "values": {"sites": null}, "ground_state": {"method": "r²SCAN", "program": "dft", "energy_above_hull_meV_per_atom": 42, "magnetic_order": "none"}, "notes_on_the_results": {"notes": ["The gradients are for atoms at rest. Vzz is the tensor's principal value of largest size, in 10²¹ V/m², and η its asymmetry. A site's number counts its element's sites in the structure's order. None is given as a value, since a gradient at Pt didn't settle.", "The gradient at Pt1 didn't settle, since its Vzz of about +0.23 changes by 0.25 on a coarser mesh of k-points.", "At Pt2, Vzz = −5.87 along c (towards a neighbouring Sb) and η = 0.00.", "By Löwdin's projections, Pt2's d orbitals hold 9.10 electrons, and dxy + dx²−y² − (dxz + dyz)/2 − dz² is −0.04, with z along the axis of Vzz. These counts move charge from anions to cations, so they compare only between sites with like neighbours, and to about 0.03 electron. A positive imbalance makes Vzz more positive, but uneven p orbitals, which aren't counted, often outweigh it.", "Vzz at other sites: Sr +1.41, Ni −0.90, Sb1 −16.3, Sb2 −16.9, Sb3 −5.52.", "At another element's site that isn't called unsure, a coarser mesh of k-points may change the gradient by up to a quarter, or by 0.04 × 10²¹ V/m² where it is small."]}, "run_times": {"this_property": ["r²SCAN single point with electric field gradients (10 atoms, 1,690 k-points, 800 eV cutoff): 90 s on 16 vCPUs (AMD EPYC).", "r²SCAN single point with electric field gradients (10 atoms, 784 k-points, 800 eV cutoff): 2.4 min on 4 vCPUs (AMD EPYC).", "r²SCAN single point (10 atoms, 384 k-points): 39 s on 4 vCPUs (AMD EPYC).", "Together these used 36 vCPU-minutes."]}}